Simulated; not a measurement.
{"formula": "Mn2FeZn", "space_group": "Pmm2", "property": "altermagnetism and spin splitting", "method": {"name": "r²SCAN", "program": "dft", "known_error": "Its classing of a given order agreed with a second analysis for all 137 antiferromagnets in our tests, so it is as sure as the calculated order and structure."}, "notes": ["The remaining notes are on the crystal's structure and ground state.", "r²SCAN puts the magnetic metals Cr, Fe and Co too low in energy beside many of their compounds, so one that has been made can seem unstable, most of all where that element is among its competing phases.", "r²SCAN can give a metal moments that are too large, or that the real one lacks, and can choose the wrong order.", "r²SCAN's large moments on Mn made several metals' volumes over 5% too large in our tests."], "structure": {"cell": {"a": 2.818, "b": 3.322, "c": 5.691}, "sites": [["Mn", "1a", 0, 0, 0], ["Mn", "1d", 0.5, 0.5, 0.2453], ["Fe", "1a", 0, 0, 0.4991], ["Zn", "1d", 0.5, 0.5, 0.7333]], "relaxed_in": "r²SCAN", "starting_structure": "a calculated one from the Alexandria database"}, "values": {"is_altermagnet": false, "largest_spin_moment_within_a_sphere_μB": 3.62}, "ground_state": {"method": "r²SCAN", "program": "dft", "energy_above_hull_meV_per_atom": 69, "magnetic_order": "antiferromagnetic"}, "notes_on_the_results": {"notes": ["In the calculated order, spins are opposed in all of the Mn1–Mn2 pairs at 2.59 Å and in none of the Fe–Mn2 pairs at 2.61 Å. An element's sites are numbered as they come in the structure. The real crystal's pattern can be another.", "It isn't an altermagnet, since a translation takes one spin's atoms to the other's, which makes the two spins' bands the same at every k-point. None of the orders that were searched is one."]}}